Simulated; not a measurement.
{"formula": "Hf2InC", "space_group": "R3m", "property": "Bader charges", "method": {"name": "r²SCAN, with Bader's analysis of the density", "program": "our DFT code", "known_error": "In our tests on over 100 crystals, our DFT code's and VASP's mean charges of an element differed by 0.01 e in the median, and by about 0.3 e at most, in perchlorates, where our DFT code's match a calculation with all the electrons."}, "notes": ["Sites are numbered by element in the order of the structure's list, and are given only where an element's atoms differ by 0.05 e or more.", "A Bader charge is not an oxidation state: in a salt it's usually smaller, and in an alloy it also counts how the atoms share the space.", "Our own script averages the atoms' charges, and gives any maximum of the density on a bond between two like atoms of a non-metal or metalloid to those atoms.", "Electrons between the atoms, as in an electride, count as an atom's unless the density has a maximum there.", "The values leave out spin–orbit coupling."], "caution": "The crystal's structure or ground state is in some doubt; see the notes after the results.", "structure": {"cell": {"a": 3.306, "c": 22.325}, "sites": [["Hf", "3a", 0, 0, 0], ["Hf", "3a", 0, 0, 0.2238], ["In", "3a", 0, 0, 0.4455], ["C", "3a", 0, 0, 0.6133]], "relaxed_in": "r²SCAN", "starting_structure": "a calculated one from the Alexandria database"}, "values": {"mean_charges_e": {"Hf": 1.58, "In": -0.87, "C": -2.3}, "charges_of_unlike_sites_e": {"Hf1": 1.64, "Hf2": 1.53}, "mean_basin_volumes_Å3": {"Hf": 14.5, "In": 27.4, "C": 14.0}}, "ground_state": {"method": "r²SCAN", "program": "our DFT code", "energy_above_hull_meV_per_atom": 29, "magnetic_order": "none"}, "notes_on_the_results": {"notes": ["The remaining notes are on the crystal's structure and ground state.", "The crystal lies 29 meV per atom above another structure of this formula, one from the Materials Project in space group P6_3/mmc."]}, "run_times": {"this_property": ["Our DFT code, r²SCAN single point with Bader charges (4 atoms, 3,200 k-points): 57 s on 4 vCPUs (Intel Xeon)."]}}